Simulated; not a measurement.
{"formula": "AuAl5Te8", "space_group": "P-42m", "property": "vacancy", "of": {"defect": "Al vacancy", "site": ["Al", "1b", 0.5, 0.5, 0.5], "charge": 0}, "method": {"name": "r²SCAN+rVV10 supercell, relaxed in a fixed cell", "program": "dft", "known_error": "In 25 pure metals the vacancy's energy was 0.3 eV from the measured one on average and up to 1.1 eV off, and five vacancies other than O's in compounds with a gap were 0.2 to 1.1 eV too low; no alloy or metallic compound was checked, and of magnetic compounds only two oxides, whose O vacancies were 0.3 and 0.9 eV too high."}, "notes": ["It is in a supercell of 70 atoms that repeats every 13.3 Å.", "In the compound the chemical potential of Al is at most its element's, and wherever it is lower, the vacancy costs less by as much.", "This functional tends to spread holes that may really be localised, with a distortion and a deep level, and no starting structure was made to localise a single one.", "Only the neutral defect was calculated, though in a crystal with a gap a charged one may cost less.", "An element's sites are numbered in the order in which the structure lists them.", "The values leave out spin–orbit coupling.", "The remaining notes are on the crystal's structure and ground state.", "Without spin–orbit coupling, a narrow gap in r²SCAN+rVV10 of a compound of Sb, Te, Hg or Tl can be too wide as well as too narrow."], "caution": "Some of these results are doubtful; see the notes after them.", "values": {"formation_energy_with_its_atom_put_in_its_element_eV": 1.58, "the_same_with_no_atom_moved_eV": 2.33, "element_as": "fcc Al (space group Fm-3m)", "change_of_net_moment_muB": null}, "structure": {"cell": {"a": 5.936, "c": 12.207}, "sites": [["Au", "1a", 0, 0, 0], ["Al", "1b", 0.5, 0.5, 0.5], ["Al", "4m", 0, 0.5, 0.2493], ["Te", "4n", 0.2324, 0.2324, 0.3861], ["Te", "4n", 0.2703, 0.2703, 0.8759]], "relaxed_in": "r²SCAN+rVV10", "starting_structure": "a guess, made by putting other elements into a structure that a learned potential had relaxed, and scaling its cell"}, "ground_state": {"method": "r²SCAN+rVV10", "program": "dft", "energy_above_hull_meV_per_atom": 17, "magnetic_order": "none"}, "notes_on_the_results": {"notes": ["Of the sites that DFT relaxed, the cheapest is Al1.", "Relaxing moves the nearest atoms: 4 Te by 0.14 Å inwards on average.", "It has no moment in this cell, where both spins share an odd number of electrons equally, though a lone vacancy would have at least one unpaired. The crystal's gap in r²SCAN+rVV10 is 1.16 eV, and the vacancy leaves 3.0 holes in the valence band or near it. Electrons or holes crowd the band of so small a cell, and an estimate of that, 0.38 eV, has been taken off the energy. Even so, the vacancy's energy can lie 0.5 eV from a lone one's.", "A learned potential (PET-OMat) gave DFT its first guesses, and found no other low minimum by pushing the atoms around this vacancy. Nine further starting structures for DFT had a new bond between two of the vacancy's anions, or one anion moved into the empty site. Those gave no clearly lower form. Also relaxed: Al2 from its first guess, 0.42 eV higher (its largest move is Au's 0.49 Å); Al1 from a starting structure with an anion in the empty site, 0.67 eV higher (its largest move is Te's 0.78 Å and its shortest new contact is Te–Te at 2.94 Å); Al2 from a pushed guess, 0.85 eV higher (its largest move is Al's 2.09 Å and its shortest new contact is Al–Au at 2.60 Å); Al2 from a starting structure with an anion in the empty site, 1.06 eV higher."]}, "run_times": {"this_property": ["The learned potential PET-OMat, relaxations of a supercell with a vacancy (69 atoms, 2 defect positions): 45 s on 16 vCPUs (AMD EPYC).", "r²SCAN+rVV10 relaxation in a fixed cell, 22 runs (4 k-points): from 45 s (69 atoms, 5 steps) to 2.5 min (69 atoms, 15 steps) on 16 vCPUs, summing to 30 min.", "r²SCAN+rVV10 single point, 29 runs (69 atoms): from 22 s (4 k-points) to 1.8 min (4 k-points, spin-polarised) on 16 vCPUs, summing to 28 min.", "r²SCAN+rVV10 single point, 2 runs (14 atoms): 15 s (20 k-points) and 22 s (40 k-points) on 4 vCPUs (AMD EPYC).", "Together these used 16 vCPU-hours.", "Its runs, timed or not, include those on the perfect crystal, but not any shared ones behind its element's energy."]}}